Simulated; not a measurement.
{"formula": "WMoFeB2", "space_group": "Imm2", "property": "surface energy and work function", "of": {"face": "(0 0 1)", "terminations": ["FeB2, with Mo at 1.45 Å beneath it as cut", "W, with Mo at 0.67 Å beneath it as cut"]}, "method": {"name": "r²SCAN on a slab", "program": "dft", "known_error": "In our r²SCAN tests on four faces of Fe and Ni, work functions were 0.25 to 1.0 eV too low, and Fe's mean surface energy matched measurement; other magnets' are untested."}, "notes": ["The slab was started in the crystal's magnetic order, and no other was tried at the face.", "The surface stress is rough: in our test on one face of a metal, it went from 0.8 to 1.9 N/m with the mesh and the thickness.", "The moments are sizes, for each element's outermost atoms, however deep those lie. Each is within a sphere whose radius is about 0.4 of its atom's shortest bond, so a change in that bond at the face changes the value by that alone.", "The slab's two sides differ, so its energy and stress are their means, and any pair of numbers is in the order of the terminations.", "The slab is bare and stoichiometric. A learned potential (PET-OMat) chose its cut and starting positions, from which r²SCAN relaxed it, with its middle held. A reconstruction may have been missed, and no other thickness was tried.", "The values leave out spin–orbit coupling.", "The remaining notes are on the crystal's structure and ground state.", "r²SCAN puts the magnetic metals Cr, Fe and Co too low in energy beside many of their compounds, so one that has been made can seem unstable, most of all where that element is among its competing phases.", "r²SCAN can give a metal moments that are too large, or that the real one lacks, and can choose the wrong order."], "caution": "The crystal's structure or ground state is in some doubt; see the notes after the results.", "values": {"mean_surface_energy_J_per_m2": 3.53, "work_function_eV": [4.57, 4.86], "mean_tensile_surface_stress_averaged_over_directions_N_per_m": 2.9, "outer_atoms_move_out_from_slab_middle_A": [{"B": -0.17, "Fe": 0.08}, {"W": -0.16}], "moment_within_spheres_of_topmost_atoms_μB": [{"Fe": 2.45}, {"Fe": 1.71}], "their_moment_within_spheres_in_the_crystal_μB": [{"Fe": 1.72}, {"Fe": 1.72}]}, "structure": {"cell": {"a": 3.12, "b": 4.643, "c": 7.141}, "sites": [["W", "2a", 0, 0, 0], ["Mo", "2a", 0, 0, 0.4066], ["Fe", "2b", 0, 0.5, 0.204], ["B", "4d", 0, 0.3035, 0.7036]], "relaxed_in": "r²SCAN", "starting_structure": "a calculated one from the Open Quantum Materials Database", "slab": {"atoms": 30, "thickness_A": 10.7, "surface_cell": {"a": 3.12, "b": 9.29, "gamma": 90.0}}}, "ground_state": {"method": "r²SCAN", "program": "dft", "energy_above_hull_meV_per_atom": 26, "magnetic_order": "antiferromagnetic"}, "notes_on_the_results": {"notes": ["The cut breaks 27.6 W–B (2.32 Å), 13.8 Mo–B (2.54 to 2.55 Å), 13.8 Mo–Fe (2.64 Å), 13.8 W–Fe (2.74 Å) and 6.9 W–Mo (2.90 Å) bonds per nm², for the two new faces together.", "Another cut of this face gives 3.45 J/m², as the mean of its two sides.", "The remaining notes are on the crystal's structure and ground state.", "In its magnetic order, a distortion strains the crystal by up to 0.3% and shifts atoms by up to 0.01 Å, which is averaged out in the structure that is given."]}, "run_times": {"this_property": ["The learned potential PET-OMat, first guess at the structure, which DFT may not use (10 atoms): 9 s on 4 vCPUs (Intel Xeon).", "The learned potential PET-OMat, screening and relaxations of candidate slabs, 3 runs (at most 96 atoms): from 45 s (1 face) to 2.9 min (12 faces) on 16 vCPUs (AMD EPYC), summing to 4.6 min.", "r²SCAN relaxation in a fixed cell, 5 runs (spin-polarised, cell with vacuum): from 78 s (20 atoms, 144 k-points, 6 steps) to 5.3 min (40 atoms, 48 k-points, 6 steps) on 16 vCPUs (Intel Xeon), summing to 12 min.", "r²SCAN single point, 9 runs (spin-polarised): from 65 s (30 atoms, 108 k-points, cell with vacuum) to 8.3 min (40 atoms, 108 k-points, cell with vacuum) on 16 vCPUs (Intel Xeon), summing to 28 min.", "Together these used 12 vCPU-hours.", "These runs were for 5 cuts of its faces together."]}}